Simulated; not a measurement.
{"formula": "YPO4", "space_group": "I4_1/amd", "property": "point defect", "of": {"defect": "interstitial O"}, "method": {"name": "DD-RSH-CAM supercell at one k-point, with the atoms held where r²SCAN left them after a search in PBEsol, and corrected for its size", "program": "VASP 6.6.1, with our DFT code for the band gap and the permittivities, and pydefect 0.10.1 for the correction", "known_error": "This sort of defect wasn't checked systematically, but donors' levels deeper than 0.1 eV were 0.4 eV from measured ones on average, and anion vacancies' 0.2 eV."}, "notes": ["Charges from +2 to −2 were calculated, in a supercell of 72 atoms whose images lie 9.8 Å apart. There, at one mean-value k-point, away from Γ, VASP relaxed 16 defect structures with PBEsol, and then, with r²SCAN, the best at each charge that the defect held. A relaxation stops, often at its first step in the second functional, once it is predicted to gain under 4 meV more in the first or 8 meV in the second, and that gain is counted. One that runs out of steps may have up to 50 meV left. The size correction (after Kumagai and Oba) uses a static permittivity of 8.2 to 9.3 by axis.", "Each charge's spin was chosen at a k-point that splits degenerate levels, and in PBEsol unless another came close there, so a higher one may be the true one. Only its likeliest places were calculated, so a lower one may have been missed. Only the nearest neighbours are listed, so longer bonds may be left out.", "In our tests on nine oxides of Zn, Cd or main-group metals, DD-RSH-CAM's gap was always wider than the measured one, by 0.7 eV on average. So this gap may be too wide, and levels may lie nearer one edge or both than is given.", "The remaining notes are on the crystal's structure and ground state.", "The gap in r²SCAN is typically 20 to 30% too narrow, by our tests."], "caution": "Some of these results are doubtful; see the notes after them.", "values": {"host_band_gap_eV": 10.04, "stable_charges": null, "transition_levels": [{"charges": "+1/0", "above_valence_band_eV": 2.33, "below_conduction_band_eV": 7.71}, {"charges": "0/-1", "above_valence_band_eV": 5.55, "below_conduction_band_eV": 4.48}, {"charges": "-1/-2", "above_valence_band_eV": 6.38, "below_conduction_band_eV": 3.66}]}, "structure": {"origin_choice": 2, "cell": {"a": 6.904, "c": 6.026}, "sites": [["Y", "4a", 0, 0.75, 0.125], ["P", "4b", 0, 0.25, 0.375], ["O", "16h", 0, 0.0754, 0.2157]], "relaxed_in": "r²SCAN", "starting_structure": "a measured one from the Crystallography Open Database"}, "ground_state": {"method": "r²SCAN", "program": "our DFT code", "energy_above_hull_meV_per_atom": 0, "magnetic_order": "none"}, "notes_on_the_results": {"notes": ["VASP then ran DD-RSH-CAM on five of the defect's structures and on the perfect cell, with the atoms held. Those are the states that were stable in r²SCAN or might become so, and the hybrid hasn't tested any other charge. The valence-band top is the perfect cell's highest level, moved by r²SCAN's step from its k-point to the true top, and the gap of 10.0 eV is DD-RSH-CAM's by our DFT code. DD-RSH-CAM's share of exact exchange falls from 100% at short range to 32% at long range, which is the inverse of the crystal's electronic permittivity, and is half way between at 0.3 Å.", "The study in r²SCAN has these doubts. A separate search, for the crystal's doping limits, found this defect lower, with a formation energy at the valence-band top of 19.62 eV at a charge of −3. So which charges are stable isn't settled, nor is any level or energy that this undercuts. The hybrid ran only on its structures, so a level beside a charge of −3 isn't settled here either.", "As the Fermi level rises through the gap, the defect's charge seems to go from +1 to 0, then −1, then −2. (+1/0) lies 2.33 eV above the valence-band top and 7.71 eV below the conduction-band bottom. (0/−1) lies 5.55 eV above the valence-band top and 4.48 eV below the conduction-band bottom. (−1/−2) lies 6.38 eV above the valence-band top and 3.66 eV below the conduction-band bottom.", "Counting from the valence-band top, the study from r²SCAN's energies, in HSE06's gap of 7.8 eV, has (+1/0) at 1.07 eV; (0/−1) at 3.75 eV; (−1/−2) at 4.72 eV. That puts (+1/0) 6.75 eV, (0/−1) 4.08 eV and (−1/−2) 3.11 eV below HSE06's conduction-band bottom.", "At a charge of −2, it has 2 P at 1.75 to 1.92 Å and 1 Y at 2.37 Å. At a charge of −1, with one unpaired electron and 89% of the atoms' spin on two O, it has 1 P at 1.60 Å and 1 Y at 2.40 Å, and one O atom has moved 0.8 Å away from it. At a charge of 0, it has 1 O at 1.50 Å. At a charge of +1, with one unpaired electron and 69% of the atoms' spin on one O, it has 1 O at 1.37 Å.", "At a charge of +2, DD-RSH-CAM leaves a force of 3.8 eV/Å, net of any in the perfect cell, on an atom of a localised state that misses being stable by 0.37 eV, so that state might gain up to some tenths of an eV by relaxing.", "The remaining notes are on the crystal's structure and ground state.", "Learned potentials relaxed some other structures of this formula and put them higher, and DFT didn't calculate them, so one may still be lower."]}, "run_times": {"this_property": ["Our DFT code, r²SCAN DFPT permittivity and Born charges with their ground state (12 atoms, 4×4×4 k-mesh, further k-points of its own for the field's response): 10 s on 4 vCPUs (Intel Xeon).", "Our DFT code, RPA@r²SCAN dielectric matrix at one q-point with its ground state (12 atoms, 4 k-points, 1,289 empty bands, 150 eV screening cutoff): 20 s on 16 vCPUs (Intel Xeon).", "Our DFT code, DD-RSH-CAM single point (12 atoms, 32 k-points): 20 s on 16 vCPUs (Intel Xeon).", "Our DFT code, DD-RSH-CAM's screened stand-in single point with band energies (12 atoms, 32 k-points, bands at 3 k-points): 36 s on 16 vCPUs (Intel Xeon).", "Our DFT code, r²SCAN single point (12 atoms, 4×4×4 k-mesh): 6 s on 4 vCPUs (AMD EPYC).", "Our DFT code, HSE06 single point with band energies (12 atoms, 32 k-points, bands at 3 k-points): 19 s on 16 vCPUs (AMD EPYC).", "Our DFT code, r²SCAN single point with band energies (12 atoms, 5×5×5 k-mesh, bands at 4 k-points): 7 s on 4 vCPUs (AMD EPYC).", "Our DFT code, r²SCAN DFPT Γ-point phonons, permittivity and Born charges with their ground state (12 atoms, 4×4×4 k-mesh, further k-points of its own for the field's response): 24 s on 16 vCPUs (Intel Xeon).", "pydefect, finite-size charge corrections, 19 runs: 2 to 4 s each on 4 vCPUs (AMD EPYC), summing to 55 s.", "Its runs, timed or not, include those on the perfect crystal, and the semilocal search for the defect's structures."]}}